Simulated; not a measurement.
{"reaction": "[Bi(NH₃)₅(H₂O)₃]³⁺ + NH₃ ⇌ [Bi(NH₃)₆(H₂O)₂]³⁺ + H₂O", "what": "Binding of NH₃, to give Bi(III) with 6 × ammonia, at a net charge of +3", "ligand": {"name": "ammonia", "as_a_neutral_molecule": "NH₃", "SMILES_without_its_movable_protons,_and_with_its_donors_numbered": "[NH3:1]"}, "about": "An equilibrium in water at 25 °C and infinite dilution, of the sort that decides what wet etches, cleans and polishes dissolve and keep in solution. A complex here has one central atom, and is given in its lowest form found, with whatever number of bound waters that has. Ions and ligands are crossed to fill series, so many of these species would really precipitate, polymerise or react further, or form too slowly to be seen, and none of that is considered.", "series": ["Binding of NH₃, to give M(III) with 6 × ammonia, at a net charge of +3", "Binding of L, with a charge of 0, to give Bi(III) with 6 × L, at a net charge of +3", "Binding of NH₃, to give Bi(III) with n × ammonia, at a net charge of +3"], "method": {"solvent": "There are two models of the water, both inside a continuum. The fuller one gives each solute 12 explicit outer waters, beyond any that are bound to its centre. The other has no outer waters. The continuum has no hydrogen bonds, and hydrates small or highly charged ions too weakly, so without outer waters a reaction that neutralises charge is often too favourable by many powers of ten.", "structures": "The learned potential OrbMol-v2, with a cheap continuum and corrections from DFT, searched the number of bound waters, the donors, the protons' places, the shape and the conformation. The lowest forms were then relaxed in B3LYP-D4 by PySCF, in C-PCM water with SMD's radii, with def2-SVP on H to F, def2-TZVP on heavier atoms (less the main groups' f functions), and diffuse functions on N, chalcogens and halogens. They were ranked by their free energy in ωB97M-V, the main method, less 8 kJ/mol for each bound water, which is our estimate of its gain from outer waters. The lowest was given outer waters, as were any close second and any likely form with one or two more bound waters, which may last only among outer ones. The lowest of those was then taken, by that method and the potential's vibrations, or by DFT's own where those were in doubt. It's used in every method. The model with no outer waters uses the form from which that cluster was begun, which needn't be its own lowest. Except under its clusters, a species is described below as it is with no outer waters.", "outer_waters": "The learned potential searched about 250 arrangements of the outer waters on that form, and B3LYP-D4 relaxed the whole of the likeliest cluster in which the solute keeps its protons and ligands. Its vibrations are from one-sided differences of DFT's forces, less the potential's estimate of their anharmonic error. A solute X has the chemical potential of X(H₂O)₁₂, less that of (H₂O)₁₂ at a twelfth of the liquid's concentration. One minimum so stands for the liquid's many arrangements. Bound waters may come off as it relaxes, which leaves more than 12 outer ones, and those further ones are subtracted at water's own chemical potential. The solute's conformation isn't searched again among the waters, so it may keep an inner hydrogen bond that they would really open. A free ligand, or an ion with only water's ligands, usually has the mean of two or three independent searches. Any CCSD(T) value with outer waters is ωB97M-V's, plus what CCSD(T) changes in the reaction without them, in which each proton is for this counted as H₃O⁺ less H₂O. There is none if a species has another form among the waters.", "free_energies": "All methods share the terms for nuclear motion: a rigid rotor with B3LYP-D4's unscaled harmonic vibrations, from differences of its forces, with Grimme's free-rotor entropy for modes under about 100 cm⁻¹. Small imaginary wavenumbers, which waters' nearly free turns often give, count as real. The terms include the spin's multiplicity and the symmetry number, which for a complex and its clusters is that of its donors on the nearest ideal polyhedron, halved if it's chiral and its ligand isn't. A linear complex has the whole molecule's, if that is larger. Other forms, conformers and orbital degeneracy aren't counted. Solutes are at 1 mol/L, and water is the pure liquid.", "energies": "Final energies are single points by PySCF, in the def2-TZVPD basis with density fitting, in SMD's continuum of water at 25 °C, with SMD18's radii for Br and I and at least 2 Å for each metal. Elements past Kr have def2's scalar-relativistic core potentials, and there is no other relativity, no spin–orbit coupling and no counterpoise correction. The second continuum is C-PCM, with 1.2 times the van der Waals radii (1.32 Å for H, and at least 2.4 Å for metals) and no surface tensions. The values in a vacuum are on the same structures. There most ions with two or more negative charges don't bind their last electrons, which only the basis holds in. CCSD(T) is a composite estimate of its basis limit in a vacuum, with ωB97M-V's solvation energy added: Hartree–Fock in quadruple zeta, MP2's correlation extrapolated from triple and quadruple zeta (both by PySCF), and Psi4's DLPNO-CCSD(T) less its local MP2 in triple zeta, with its normal cut-offs, but for a tight one on pairs and looser ones on triples. The bases are jun-cc-pV(n+d)Z for H, B to F and Al to Cl, cc-pwCVnZ for the d block, and aug-cc-pwCVnZ less its highest diffuse shell for the heavier p block, with core potentials from Cu on. The d block's outer cores and the heavier p block's d shells are correlated, and other cores are frozen. On 14 small reactions of ours, the local approximation was 0.014 eV (0.6% of their mean size) from canonical CCSD(T) on average, and at most 0.04 eV (3%), and bound every complex a little too weakly.", "water": "With outer waters, a water molecule's chemical potential is the step from (H₂O)₁₂ to (H₂O)₁₃, by the means of about 16 searches of each. Without them, it's that of one molecule in the continuum, at 55.34 mol/L.", "properties": "Charges, spins and Wiberg's bond orders are of ωB97M-V's orbitals in SMD, in intrinsic atomic orbitals that are built on the free atoms' Hartree–Fock orbitals. The frontier levels are that calculation's too, where the lowest empty one is often a diffuse state, and the dipole is about the centre of mass.", "tests": "Of 464 species that were searched again with twice the starts, 13 came out over 14 kJ/mol lower with outer waters, which is 2.5 powers of ten in a constant, and 13 as much higher. The largest fall was 25 kJ/mol. Of 925 searches of outer waters on ions that had several, 1 ended over 25 kJ/mol above their middle one, or the lower of two. Such a stray is left out, but wouldn't be noticed in a complex with a ligand, which nearly always has only one. In 189 reactions with no outer waters, ωB97M-V/def2-QZVPPD was 2.9 kJ/mol from the main method on average (4.2% of their free energies' mean size). In 189 reactions with no outer waters, ωB97M-V by Psi4 was 0.9 kJ/mol from the main method on average (1.3% of their free energies' mean size).", "runs": "The runs below include those on rival forms, whose warnings needn't apply to the forms that are used."}, "results": [{"model": "with 12 outer waters", "equation": "[Bi(NH₃)₅(H₂O)₃]³⁺ + NH₃ ⇌ [Bi(NH₃)₆(H₂O)₂]³⁺ + H₂O", "known_error": "Against 553 binding constants that were measured, or follow from measured constants, ωB97M-V's values with 12 outer waters were 2.5 powers of ten off on average (50% of their mean size), with a mean error of +1.8. The other methods' average misses were: PBE0-D3(BJ) 3.3, r²SCAN-D4 2.9, CCSD(T) 2.5 (on 131). Between like-charged cases that differ only in the ion or the ligand, the 2741 changes were off by 67% of their measured mean size, and 92% of the 1754 of a power of ten or more had the right sign. Within one oxidation state, the 2708 changes were off by 67% of their measured mean size, and 92% of the 1736 of a power of ten or more had the right sign. The check of ωB97M-V, whose marks were 2 powers of ten, 50% and 85%, was missed. For the 270 with a ligand that we class, like this one, as binding by one donor, the mean error was +0.3, with a standard deviation of 1.9. For the 3 with this ion, the mean error was +3.4. For the 23 with this ligand, the mean error was +1.3, with a standard deviation of 1.1. Too few have this case's charges to give an error for those.", "scatter": "Independent searches of one solute's outer waters scatter by about 6 kJ/mol, which here is a standard deviation of about 1.5 in the value.", "log₁₀ K of binding": {"ωB97M-V": 1.7, "PBE0-D3(BJ)": 1.4, "r²SCAN-D4": 0.8}, "agreement": "The 3 methods agree in sign, and span 0.9, or 53% of ωB97M-V's value. They share the structures and the model of the water, whose errors aren't in that spread."}, {"model": "with no outer waters", "equation": "[Bi(NH₃)₅(H₂O)₂]³⁺ + NH₃ ⇌ [Bi(NH₃)₆(H₂O)]³⁺ + H₂O", "known_error": "Against 553 binding constants that were measured, or follow from measured constants, ωB97M-V's values with no outer waters were 9.3 powers of ten off on average (185% of their mean size), with a mean error of +9.3. The other methods' average misses were: PBE0-D3(BJ) 10.0, r²SCAN-D4 10.1, LC-ωPBE-D3(BJ) 10.4, CCSD(T) 9.1 (on 188). Between like-charged cases that differ only in the ion or the ligand, the 2741 changes were off by 121% of their measured mean size, and 93% of the 1754 of a power of ten or more had the right sign. Within one oxidation state, the 2708 changes were off by 120% of their measured mean size, and 93% of the 1736 of a power of ten or more had the right sign. The check of ωB97M-V, whose marks were 2 powers of ten, 50% and 85%, was missed. For the 270 with a ligand that we class, like this one, as binding by one donor, the mean error was +6.9, with a standard deviation of 5.1. For the 3 with this ion, the mean error was +9.9. For the 23 with this ligand, the mean error was +3.0, with a standard deviation of 1.5. Too few have this case's charges to give an error for those.", "log₁₀ K of binding": {"ωB97M-V": 0.8, "PBE0-D3(BJ)": 1.9, "r²SCAN-D4": 1.5, "LC-ωPBE-D3(BJ)": 1.5, "CCSD(T)": 1.2}, "agreement": "The 5 methods agree in sign, and span 1.1. They share the structures and the model of the water, whose errors aren't in that spread.", "in_another_continuum": {"ωB97M-V in C-PCM": 1.2}}], "free_energy's_parts_kJ_per_mol": {"ωB97M-V energy in a vacuum": -54.9, "ωB97M-V SMD solvation": 40.7, "B3LYP-D4 nuclear motion, with spin and symmetry": 9.4, "total with no outer waters": -4.8, "ωB97M-V change to the model with outer waters": -4.9, "total with 12 outer waters": -9.7}, "species": [{"species": "[Bi(NH₃)₅(H₂O)₂]³⁺", "spin": "singlet", "coordination_number": 7, "shape": "distorted pentagonal bipyramidal", "opposite_each_other": ["NH₃ and NH₃", "NH₃ and NH₃"], "bonds_to_the_centre": [{"donor": "NH₃", "B3LYP-D4_lengths_Å": [2.399, 2.483, 2.498, 2.532, 2.546], "ωB97M-V_bond_orders": [0.46, 0.4, 0.37, 0.34, 0.33]}, {"donor": "H₂O", "B3LYP-D4_lengths_Å": [2.813, 2.868], "ωB97M-V_bond_orders": [0.11, 0.09]}], "ωB97M-V_charges_e": {"Bi": 1.65, "NH₃, on average": 0.24, "H₂O, on average": 0.06}, "most_positive_proton": {"on": "O", "ωB97M-V_charge_e": 0.424, "B3LYP-D4_bond_length_Å": 0.97}, "ωB97M-V_levels_eV": {"highest filled": -10.17, "lowest empty": 0.432}, "ωB97M-V_dipole_D": 8.57, "ωB97M-V_SMD_solvation_energy_kJ_per_mol": -1734.4, "CCSD_T1_diagnostic": 0.0107, "B3LYP-D4_zero_point_energy_kJ_per_mol": 621.3, "symmetry_number": 2, "searched": {"relaxations by the learned potential": 440, "constitutions ranked by DFT": 15, "forms that DFT began to relax": 11}, "other_forms": [{"form": "[Bi(NH₃)₅(H₂O)]³⁺", "spin": "singlet", "shape": "octahedral", "donors": {"NH₃": 5, "H₂O": 1}, "free_energy_above_it_with_no_outer_waters_kJ_per_mol": {"ωB97M-V": -5.7, "PBE0-D3(BJ)": -6.3, "r²SCAN-D4": -3.7, "LC-ωPBE-D3(BJ)": -8.5}}, {"form": "[Bi(NH₃)₅]³⁺", "spin": "singlet", "shape": "square pyramidal", "donors": {"NH₃": 5}, "free_energy_above_it_with_no_outer_waters_kJ_per_mol": {"ωB97M-V": -8.7, "PBE0-D3(BJ)": -9.6, "r²SCAN-D4": -5.9, "LC-ωPBE-D3(BJ)": -13.8}}], "forms_compared_with_outer_waters": {"about": "Each is from its own search, and as DFT left it. Their free energies are by ωB97M-V and the learned potential's vibrations, and are unsure by about 10 kJ/mol. ", "forms": [{"form": "[Bi(NH₃)₅(H₂O)₃]³⁺", "spin": "singlet", "shape": "square antiprismatic", "donors": {"NH₃": 5, "H₂O": 3}, "free_energy_kJ_per_mol": 0}, {"form": "[Bi(NH₃)₅(H₂O)]³⁺", "spin": "singlet", "shape": "pentagonal pyramidal", "donors": {"NH₃": 5, "H₂O": 1}, "free_energy_kJ_per_mol": 23}, {"form": "[Bi(NH₃)₅(H₂O)₂]³⁺", "spin": "singlet", "shape": "capped trigonal prismatic", "donors": {"NH₃": 5, "H₂O": 2}, "free_energy_kJ_per_mol": 26}]}, "its_clusters_with_outer_waters": [{"its_form_in_this_cluster": {"form": "[Bi(NH₃)₅(H₂O)₃]³⁺", "spin": "singlet", "shape": "square antiprismatic", "donors": {"NH₃": 5, "H₂O": 3}}, "hydrogen_bonds_given_to_the_outer_waters": 11, "hydrogen_bonds_taken_from_them": 3, "ωB97M-V_charge_on_them_e": 0.33, "B3LYP-D4_bonds_to_the_centre_Å": {"NH₃": [2.422, 2.493, 2.501, 2.57, 2.581], "H₂O": [2.773, 2.795, 2.83]}, "ωB97M-V_chemical_potential_less_that_with_no_outer_waters_kJ_per_mol": -4.5}]}, {"species": "NH₃", "spin": "singlet", "most_positive_proton": {"on": "N", "ωB97M-V_charge_e": 0.304, "B3LYP-D4_bond_length_Å": 1.023}, "ωB97M-V_most_negative_donor's_charge_e": -0.91, "ωB97M-V_levels_eV": {"highest filled": -10.225, "lowest empty": 1.528}, "ωB97M-V_dipole_D": 2.06, "ωB97M-V_SMD_solvation_energy_kJ_per_mol": -13.8, "CCSD_T1_diagnostic": 0.0081, "B3LYP-D4_zero_point_energy_kJ_per_mol": 88.7, "symmetry_number": 3, "searched": {"relaxations by the learned potential": 88, "constitutions ranked by DFT": 1, "forms that DFT began to relax": 1}, "its_clusters_with_outer_waters": [{"hydrogen_bonds_given_to_the_outer_waters": 0, "hydrogen_bonds_taken_from_them": 1, "ωB97M-V_charge_on_them_e": -0.11, "ωB97M-V_chemical_potential_less_that_with_no_outer_waters_kJ_per_mol": 13.4}, {"hydrogen_bonds_given_to_the_outer_waters": 0, "hydrogen_bonds_taken_from_them": 1, "ωB97M-V_charge_on_them_e": -0.12, "ωB97M-V_chemical_potential_less_that_with_no_outer_waters_kJ_per_mol": 7.4}, {"hydrogen_bonds_given_to_the_outer_waters": 1, "hydrogen_bonds_taken_from_them": 1, "ωB97M-V_charge_on_them_e": -0.1, "ωB97M-V_chemical_potential_less_that_with_no_outer_waters_kJ_per_mol": 12.0}]}, {"species": "[Bi(NH₃)₆(H₂O)]³⁺", "spin": "singlet", "coordination_number": 7, "shape": "capped octahedral", "opposite_each_other": ["NH₃ and NH₃", "NH₃ and NH₃", "NH₃ and NH₃"], "bonds_to_the_centre": [{"donor": "NH₃", "B3LYP-D4_lengths_Å": [2.486, 2.488, 2.493, 2.601, 2.61, 2.622], "ωB97M-V_bond_orders": [0.38, 0.38, 0.38, 0.29, 0.29, 0.28]}, {"donor": "H₂O", "B3LYP-D4_lengths_Å": [2.759], "ωB97M-V_bond_orders": [0.12]}], "ωB97M-V_charges_e": {"Bi": 1.64, "NH₃, on average": 0.21, "H₂O": 0.08}, "most_positive_proton": {"on": "O", "ωB97M-V_charge_e": 0.422, "B3LYP-D4_bond_length_Å": 0.97}, "ωB97M-V_levels_eV": {"highest filled": -9.656, "lowest empty": 0.56}, "ωB97M-V_dipole_D": 4.37, "ωB97M-V_SMD_solvation_energy_kJ_per_mol": -1676.7, "CCSD_T1_diagnostic": 0.0105, "B3LYP-D4_zero_point_energy_kJ_per_mol": 653.8, "symmetry_number": 3, "searched": {"relaxations by the learned potential": 528, "constitutions ranked by DFT": 13, "forms that DFT began to relax": 11}, "other_forms": [{"form": "[Bi(NH₃)₆]³⁺", "spin": "singlet", "shape": "octahedral", "donors": {"NH₃": 6}, "free_energy_above_it_with_no_outer_waters_kJ_per_mol": {"ωB97M-V": -1.2, "PBE0-D3(BJ)": -0.2, "r²SCAN-D4": 1.7, "LC-ωPBE-D3(BJ)": -3.4}}], "B3LYP-D4_harmonic_wavenumbers_cm⁻¹": "38 42 52 58 61 71 76 83 88 98 101 105 114 120 123 150 155 171 180 208 214 251 287 302 305 334 346 458 466 470 471 475 486 567 572 587 622 634 646 1136 1140 1142 1205 1209 1226 1568 1577 1577 1578 1579 1580 1581 1582 1582 1582 1584 1591 1593 3446 3446 3447 3448 3448 3450 3563 3564 3564 3568 3569 3570 3571 3572 3572 3573 3574 3574 3760 3838", "B3LYP-D4_atoms_Å": "Bi 0.000 0.000 0.000; N 0.069 -2.365 0.784; H 0.271 -2.447 1.784; H -0.807 -2.866 0.608; H 0.809 -2.867 0.285; N 2.434 -0.187 0.957; H 3.045 -0.655 0.283; H 2.827 0.744 1.123; H 2.498 -0.705 1.837; N -2.449 -0.404 0.132; H -2.877 0.017 0.962; H -2.687 -1.400 0.140; H -2.906 0.009 -0.686; N -0.979 2.410 -0.036; H -1.353 2.626 -0.964; H -1.732 2.565 0.640; H -0.247 3.097 0.161; N -0.328 0.435 2.427; H -0.066 -0.366 3.008; H -1.295 0.677 2.662; H 0.259 1.223 2.716; N -0.483 -1.301 -2.211; H -0.891 -0.675 -2.910; H 0.386 -1.669 -2.607; H -1.124 -2.091 -2.099; O 1.427 1.328 -1.953; H 2.107 0.761 -2.350; H 1.919 2.081 -1.589", "forms_compared_with_outer_waters": {"about": "Each is from its own search, and as DFT left it. Their free energies are by ωB97M-V and the learned potential's vibrations, and are unsure by about 10 kJ/mol. ", "forms": [{"form": "[Bi(NH₃)₆(H₂O)₂]³⁺", "spin": "singlet", "shape": "dodecahedral", "donors": {"NH₃": 6, "H₂O": 2}, "free_energy_kJ_per_mol": 0}, {"form": "[Bi(NH₃)₆(H₂O)]³⁺", "spin": "singlet", "shape": "capped trigonal prismatic", "donors": {"NH₃": 6, "H₂O": 1}, "free_energy_kJ_per_mol": 17}, {"form": "[Bi(NH₃)₆]³⁺", "spin": "singlet", "shape": "octahedral", "donors": {"NH₃": 6}, "free_energy_kJ_per_mol": 34}]}, "its_clusters_with_outer_waters": [{"its_form_in_this_cluster": {"form": "[Bi(NH₃)₆(H₂O)₂]³⁺", "spin": "singlet", "shape": "dodecahedral", "donors": {"NH₃": 6, "H₂O": 2}}, "hydrogen_bonds_given_to_the_outer_waters": 12, "hydrogen_bonds_taken_from_them": 2, "ωB97M-V_charge_on_them_e": 0.32, "B3LYP-D4_bonds_to_the_centre_Å": {"NH₃": [2.4, 2.547, 2.583, 2.601, 2.609, 2.638], "H₂O": [2.803, 2.834]}, "ωB97M-V_chemical_potential_less_that_with_no_outer_waters_kJ_per_mol": -7.5}], "the_first_cluster's_B3LYP-D4_atoms_Å": "Bi 0.000 0.000 0.000; N 0.834 2.091 -0.833; H 0.725 2.161 -1.854; H 1.823 2.217 -0.607; H 0.300 2.863 -0.408; N 1.060 1.244 2.033; H 0.576 2.113 2.272; H 2.045 1.481 1.893; H 1.013 0.639 2.855; N -1.900 1.224 1.288; H -1.887 2.222 1.048; H -2.817 0.853 1.032; H -1.806 1.131 2.300; N -1.804 0.797 -1.611; H -1.565 0.631 -2.587; H -2.705 0.334 -1.453; H -1.959 1.802 -1.515; N 2.467 -0.863 0.360; H 3.158 -0.141 0.147; H 2.614 -1.160 1.328; H 2.677 -1.669 -0.231; N 1.046 -0.619 -2.279; H 1.290 -1.612 -2.229; H 1.904 -0.100 -2.476; H 0.424 -0.492 -3.083; O -1.082 -2.426 -0.897; O -0.455 -1.521 2.347; H -0.262 -2.942 -1.106; H -1.558 -2.308 -1.753; H -0.788 -0.953 3.080; H -1.189 -2.134 2.112; O -2.443 -3.075 1.282; H -2.543 -4.027 1.429; H -1.973 -2.968 0.409; O -1.237 0.089 4.456; H -0.816 0.963 4.489; H -2.182 0.267 4.583; O -4.643 -1.495 0.942; H -4.529 -0.737 1.535; H -3.870 -2.085 1.124; O 1.283 -3.631 -1.463; H 1.233 -4.440 -1.994; H 1.750 -3.892 -0.627; O -2.519 -1.948 -3.205; H -3.302 -1.571 -2.728; H -2.844 -2.739 -3.662; O -4.425 -0.775 -1.672; H -4.548 -1.046 -0.725; H -5.305 -0.536 -1.999; O 0.143 2.284 -3.803; H -0.231 1.459 -4.185; H 0.671 2.682 -4.511; O -1.699 4.012 -2.667; H -2.581 3.765 -2.984; H -1.078 3.389 -3.115; O -1.026 -0.135 -4.692; H -0.549 -0.611 -5.388; H -1.580 -0.815 -4.240; O 2.521 -4.336 0.853; H 2.329 -3.717 1.603; H 3.486 -4.332 0.764; O 1.947 -2.607 2.887; H 1.032 -2.247 2.750; H 1.937 -3.025 3.760; O -1.306 3.982 0.056; H -1.507 4.043 -0.910; H -1.235 4.899 0.359"}], "run_times": ["a search by a learned potential (OrbMol-v2, with a cheap continuum), with single points by B3LYP-D4 in C-PCM water in PySCF, 2 runs (33 to 34 atoms): 197 to 386 s each on 16 vCPUs (AMD EPYC, Intel Xeon).", "relaxation of the likeliest forms by B3LYP-D4 in C-PCM water, in PySCF, 4 runs (30 to 34 atoms): 140 to 1,390 s each on 8 vCPUs (AMD EPYC, Intel Xeon).", "a search by a learned potential (OrbMol-v2, with a cheap continuum), with single points and forces by B3LYP-D4 in C-PCM water in PySCF, 2 runs (33 to 34 atoms): 505 to 746 s each on 16 vCPUs (AMD EPYC).", "a search by a learned potential (OrbMol-v2, with a cheap continuum), with single points by B3LYP-D4 in C-PCM water in PySCF, 2 runs (3 to 4 atoms): 18 to 19 s each on 8 vCPUs (AMD EPYC, Intel Xeon).", "relaxation of the likeliest forms by B3LYP-D4 in C-PCM water, in PySCF, 2 runs (3 to 4 atoms): 17 to 23 s each on 4 vCPUs (AMD EPYC).", "vibrations by B3LYP-D4 in C-PCM water, in PySCF, 2 runs (3 to 4 atoms): 5 to 7 s each on 4 vCPUs (AMD EPYC).", "def2-TZVPD single points in PySCF, in four functionals in SMD water, and in ωB97M-V also in C-PCM and a vacuum, 10 runs (3 to 28 atoms): 11 to 786 s each on 4 vCPUs (AMD EPYC, Intel Xeon).", "vibrations by B3LYP-D4 in C-PCM water, in PySCF, 5 runs (21 to 28 atoms): 338 to 653 s each on 16 vCPUs (AMD EPYC).", "a search for forms with more bound waters by a learned potential (OrbMol-v2, with a cheap continuum), with single points by B3LYP-D4 in C-PCM water in PySCF, 2 runs (30 to 31 atoms): 72 to 116 s each on 8 vCPUs (AMD EPYC).", "a search of outer waters by a learned potential (OrbMol-v2, with a cheap continuum), 9 runs (40 to 67 atoms): 514 to 1,776 s each on 32 vCPUs (AMD EPYC, Intel Xeon).", "relaxation with outer waters by B3LYP-D4 in C-PCM water, in PySCF, 9 runs (40 to 67 atoms): 252 to 1,720 s each on 16 vCPUs (AMD EPYC, Intel Xeon).", "def2-TZVPD single points in PySCF, in three functionals in SMD water, 5 runs (61 to 67 atoms): 804 to 1,063 s each on 32 vCPUs (AMD EPYC, Intel Xeon).", "def2-TZVPD single points in PySCF, in three functionals in SMD water (60 atoms): 1,063 s on 16 vCPUs (AMD EPYC).", "vibrations with outer waters by B3LYP-D4 in C-PCM water, in PySCF, 9 runs (40 to 67 atoms): 763 to 3,084 s each on 32 vCPUs (AMD EPYC, Intel Xeon).", "def2-TZVPD single points in PySCF, in three functionals in SMD water, 3 runs (40 atoms): 663 to 699 s each on 8 vCPUs (AMD EPYC)."]}